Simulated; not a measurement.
{"formula": "LaFeCoB2", "space_group": "I-4m2", "property": "relaxed structure and formation energy", "method": {"name": "r²SCAN", "program": "dft", "known_error": "On alloys and other crystals with few anions or none in our tests, it missed measured formation enthalpies by 0.05 eV per atom and volumes by 1.5% on average. Its competing phases and elements may have used any of our builds. Put on one zero, their energies agreed within 0.13 meV per atom in nine of ten, but about one magnetic run in fifty ended in another state."}, "notes": ["A learned potential took the relaxation's first steps, and DFT finished it. No distortion of lower symmetry was looked for, except any that an order of spins or orbitals brings, so the crystal may be unstable against one.", "The hull is built from a list of measured and predicted phases of these elements, in the same method. Most of those were relaxed by a learned potential and then loosely by DFT, which in a few left the potential's cell as it was.", "In our tests the cohesive energies of 22 transition metals missed by 0.4 eV per atom on average, and a compound carries its elements' errors in proportion.", "The states at the Fermi level are averaged over about 0.1 eV.", "Our list of phases has no other structure of this formula, so none was compared.", "r²SCAN puts the magnetic metals Cr, Fe and Co too low in energy beside many of their compounds, so one that has been made can seem unstable, most of all where that element is among its competing phases. In our tests, the formation energies of CoSb, Co₂P, Zr₂Co, HfCo₂, FeGe, FeSi and Cr₃Si lay about 0.1 to 0.2 eV per atom above measured ones, but those of Pt's alloys with Cr or Fe (CrPt₃, FePt, FePt₃ and Fe₃Pt) lay about as far below.", "This is the lowest state found from 15 collinear starts."], "values": {"formation_energy_eV_per_atom": -0.332, "energy_above_hull_meV_per_atom": 67, "cohesive_energy_eV_per_atom": 5.47, "band_gap_eV": 0.0, "states_at_fermi_level_per_eV_per_atom": 0.31, "unenhanced_sommerfeld_coefficient_mJ_per_K2_per_mol_of_atoms": 0.73, "density_g_per_cm3": 6.83, "volume_Å3_per_atom": 13.4, "magnetic_order": "none", "dimensions_of_bonding": 3, "is_polar": false, "nearest_neighbours_Å": {"Co–B": 1.97, "Fe–B": 1.97, "La–Fe": 3.1}, "neighbours": {"La": "4 Fe at 3.10 Å, 4 Co at 3.10 Å, 10 B (8 at 3.13 and 2 at 3.25 Å) and 4 La at 3.65 Å", "Fe": "4 B at 1.97 Å, 4 Co at 2.58 Å and 4 La at 3.10 Å", "Co": "4 B at 1.97 Å, 4 Fe at 2.58 Å and 4 La at 3.10 Å", "B": "2 Fe at 1.97 Å, 2 Co at 1.97 Å and 5 La (4 at 3.13 and 1 at 3.25 Å)"}, "shortest_distances_of_other_pairs_Å": {"Fe–Fe": 3.65, "Co–Co": 3.65}, "lowest_mixture_of_other_formulas": [{"formula": "LaB4", "space_group": "P4/mbm", "share_of_atoms": 0.444, "formation_energy_eV_per_atom": -0.623, "structure_is_from": "the Materials Project"}, {"formula": "Fe9Co7", "space_group": "Pm-3m", "share_of_atoms": 0.356, "formation_energy_eV_per_atom": -0.205, "structure_is_from": "the Materials Project"}, {"formula": "LaCoB", "space_group": "P4/nmm", "share_of_atoms": 0.133, "formation_energy_eV_per_atom": -0.372, "structure_is_from": "OQMD"}, {"formula": "La", "share_of_atoms": 0.067}], "energy_above_that_mixture_meV_per_atom": 67}, "structure": {"cell": {"a": 3.652, "c": 10.043}, "sites": [["La", "2a", 0, 0, 0], ["Fe", "2c", 0, 0.5, 0.25], ["Co", "2d", 0, 0.5, 0.75], ["B", "4e", 0, 0, 0.324]], "relaxed_in": "r²SCAN", "before_relaxation": {"source": "a calculated one from the Open Quantum Materials Database", "space_group": "I-4m2", "cell": {"a": 3.67, "c": 10.006}, "sites": [["La", "2a", 0, 0, 0], ["Fe", "2c", 0, 0.5, 0.25], ["Co", "2d", 0, 0.5, 0.75], ["B", "4e", 0, 0, 0.3259]]}}, "notes_on_the_results": {"notes": ["The formation energy is relative to double hcp La, ferromagnetic bcc Fe, ferromagnetic fcc Co (lower in r²SCAN than its usual form) and α-rhombohedral B.", "The relaxed crystal is itself among the listed phases, one from OQMD."]}, "run_times": {"relaxation_and_ground_state": ["The learned potential PET-OMat, first guess at the structure, which DFT may not use (5 atoms): 7 s on 4 vCPUs (Intel Xeon).", "r²SCAN single point, 24 runs: from 7 s (5 atoms, 576 k-points, light settings) to 42 s (10 atoms, 256 k-points, spin-polarised, light settings) on 4 vCPUs, summing to 8.6 min.", "r²SCAN single point, 4 runs (spin-polarised, light settings): from 15 s (10 atoms, 288 k-points) to 23 s (20 atoms, 128 k-points) on 16 vCPUs (AMD EPYC), summing to 70 s.", "r²SCAN relaxation, 2 runs (5 atoms): 20 s (576 k-points, 5 steps) and 34 s (512 k-points, spin-polarised, 8 steps) on 4 vCPUs (AMD EPYC).", "r²SCAN relaxation, 4 runs (10 atoms, 256 k-points, spin-polarised): from 24 s (8 steps) to 40 s (11 steps) on 16 vCPUs (AMD EPYC), summing to 2.1 min.", "r²SCAN single point, 2 runs (5 atoms, spin-polarised, light settings): 52 s (400 k-points) and 64 s (576 k-points) on 4 vCPUs (AMD EPYC).", "r²SCAN single point (10 atoms, 288 k-points, spin-polarised, light settings): 42 s on 16 vCPUs (AMD EPYC).", "r²SCAN single point with band energies (5 atoms, 800 k-points, bands at 284 k-points): 13 s on 4 vCPUs (AMD EPYC).", "Together these used 1.8 vCPU-hours."]}}